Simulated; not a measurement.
{"formula": "GeSi", "space_group": "F-43m", "property": "point defect", "of": {"defect": "O on Ge's site"}, "method": {"name": "r²SCAN supercell at one k-point, searched from several starting structures in PBEsol, corrected for its size, and set against HSE06's band edges, with the energies of the states that are stable or nearly so from a larger supercell of 128 atoms", "program": "VASP 6.6.1, with our DFT code for the band edges and the permittivity, and pydefect 0.10.1 for the correction", "known_error": "This sort of defect wasn't checked systematically, but donors' levels deeper than 0.1 eV were 0.4 eV from measured ones on average, and anion vacancies' 0.6 eV; formation energies were 0.5 eV off for Schottky and Frenkel pairs, nearly all in halides, and a like calculation of neutral oxygen vacancies was 0.8 eV off; those tests had no larger supercell."}, "notes": ["O₂ is taken as no richer than at 1000 K and 1 bar, and all else is at 0 K."], "caution": "Some of these results are doubtful; see the notes after them.", "values": {"host_band_gap_eV": 1.1, "stable_charges": null, "transition_levels": [{"charges": "0/-1", "above_valence_band_eV": null, "below_conduction_band_eV": null}, {"charges": "-1/-2", "above_valence_band_eV": null, "below_conduction_band_eV": null}], "formation_energy_with_fermi_level_at_valence_band_top_eV": {"0": 3.82, "-1": null, "-2": 5.35, "-3": 6.78, "-4": 8.28}, "formation_energy_with_fermi_level_in_mid_gap_eV": null, "growth_for_these_energies": {"favours_the_defect": "most", "chemical_potentials_from_elements_at_0_K_eV": {"O": -4.53, "Ge": 0.0}, "in_equilibrium_with": ["the phases into which the crystal would decompose, in its place", "elemental Ge", "elemental Si", "solid SiO₂ from the Materials Project"]}, "unpaired_electrons": {"0": 0, "-1": 1, "-2": 0}}, "structure": {"cell": {"a": 5.545}, "sites": [["Ge", "4a", 0, 0, 0], ["Si", "4c", 0.25, 0.25, 0.25]], "relaxed_in": "r²SCAN", "starting_structure": "a calculated one from the Materials Project"}, "ground_state": {"method": "r²SCAN", "program": "our DFT code", "energy_above_hull_meV_per_atom": 13, "magnetic_order": "none"}, "notes_on_the_results": {"notes": ["Charges from +2 to −4 were calculated, in a supercell of 54 atoms whose images lie 11.8 Å apart. There, at one mean-value k-point, away from Γ, VASP relaxed 26 defect structures with PBEsol, and then, with r²SCAN, the best at each charge that the defect held. A relaxation stops, often at its first step in the second functional, once it is predicted to gain under 4 meV more in the first or 8 meV in the second, and that gain is counted. One that runs out of steps may have up to 50 meV left. The size correction (after Kumagai and Oba) uses a static permittivity of 13.0.", "Aligned by the mean electrostatic potential, HSE06's valence-band top lies 0.20 eV below r²SCAN's, and its conduction-band bottom 0.13 eV above r²SCAN's, whose gap is 0.78 eV with the supercell's settings. Unless it is said below, a deep level stays put while those edges move, so its depth changes by that edge's shift.", "With r²SCAN, VASP also relaxed the states that are stable or nearly so in a larger supercell, of 128 atoms whose images lie 15.7 Å apart, and corrected them likewise. That changed their energies by −0.02 eV at 0, −0.18 eV at −1 and +0.26 eV at −2. The results include those changes, while the structures, the relaxation that follows a capture and any other state's energy are the first cell's. Counting from the valence-band top, the first cell alone gave (0/−2) at 0.62 eV. Not all of that is settled. A still larger cell might move (0/−2) by up to as much again, either way.", "At a charge of 0, it has 2 Si at 1.71 Å, where Ge had 4 Si at 2.40 Å (of which 2 Si are now 3.07 Å away), and lies 1.0 Å off the site. At a charge of −2, it has 2 Si at 1.68 Å, where Ge had 4 Si at 2.40 Å (of which 2 Si are now 3.03 Å away), and lies 1.3 Å off the site.", "At a charge of −4 it or the atoms near it can rearrange, but the best such structure that was found misses being stable by 0.74 eV where it comes nearest: it has 2 Si at 1.62 to 1.69 Å, where Ge had 4 Si at 2.40 Å (of which 2 Si are now 2.95 to 3.10 Å away), and lies 1.4 Å off the site, and one Si atom has moved 1.4 Å towards the defect's site.", "These energies put the crystal 13 meV per atom above its competing phases of other formulas, which is within the functional's error, so it is taken as level with them, which narrows the chemical potentials' range or fixes them.", "The following capture's numbers are only for information, and aren't settled, since the energy of one of its two charges isn't. At a charge of −2 the defect can capture a hole from the valence-band top, which frees 0.73 eV. Its luminescence isn't settled, since with the atoms held the charge of −1 came out below its relaxed state, so these numbers are only for information. The relaxation is −0.27 eV within the cell, and −0.30 eV with the correction for its size, which would put the emission's peak at 1.03 eV. This capture is at the level (−1/−2), 0.73 eV above the valence-band top and 0.37 eV below the conduction-band bottom. That isn't among the levels above, since the state at a charge of −1 misses being stable by 0.03 eV where it comes nearest. In that state, with one unpaired electron and 58% of the atoms' spin on two Si, it has 2 Si at 1.70 Å, where Ge had 4 Si at 2.40 Å (of which 2 Si are now 3.00 to 3.08 Å away), and lies 1.1 Å off the site.", "At a charge of −1 the search missed a lower structure, that of the next charge, so its energy and levels aren't settled. That charge may be the lowest in mid-gap, so the energy there isn't settled. By a count of its electrons it could be a donor, but no run at a positive charge gave a state that is counted. r²SCAN's valence band lies above HSE06's, and may cover a donor level. So any level near that band may be wrong, and a positive charge may be stable.", "These numbers aren't settled, and are only for information. The charges that came out stable are 0 and −2. With the Fermi level at the valence-band top, the formation energy came out at 4.62 eV at a charge of −1. Counted from the valence-band top, the runs put the level (0/−2) at 0.76 eV. In mid-gap the formation energy came out at 3.82 eV.", "The size correction reaches 2.3 eV in the first supercell, so the energy at a charge of −4 is less sure. Only the nearest neighbours are listed, so longer bonds may be left out.", "Another form of this crystal is 5 meV per atom lower, so this one may be unstable to a distortion that this supercell can't hold.", "No functional gave this defect settled charges or levels, so there are none to compare.", "Across a series of dopants on Ge's site in this crystal, r²SCAN, HSE06 and DD-RSH-CAM mostly agree on the trend of the levels that all three give as values. Among 18 dopants, 131 pairs of those levels have the same charges and lie at least 5% of the gap apart in some functional, and all three put 125 of these pairs in the same order. That leaves out any level that one of them doesn't settle, on which they may agree less. On whether a dopant can turn positive, negative, both or neither anywhere in the gap, they agree for 22 of the 24 whose stable charges all three give.", "The remaining notes are on the crystal's structure and ground state.", "At its size, the gap in r²SCAN is typically 20 to 40% too narrow, by our tests, and can be under half the real one."]}, "run_times": {"this_property": ["Our DFT code, r²SCAN single point (2 atoms, 6×6×6 k-mesh): 2 s on 4 vCPUs (AMD EPYC 9R05).", "Our DFT code, HSE06 single point with band energies (2 atoms, 7×7×7 k-mesh, bands at 3 k-points): 6 s on 16 vCPUs (AMD EPYC).", "Our DFT code, r²SCAN single point with band energies (2 atoms, 432 k-points, bands at 4 k-points): 3 s on 4 vCPUs (Intel Xeon 6975P-C).", "Our DFT code, r²SCAN DFPT Γ-point phonons, permittivity and Born charges with their ground state (2 atoms, 7×7×7 k-mesh, 10×10×10 k-mesh for the density and further k-points of its own for the field's response): 12 s on 4 vCPUs (Intel Xeon 6975P-C).", "pydefect, finite-size charge corrections, 29 runs: 1 to 3 s each on 4 vCPUs, summing to 54 s.", "Its runs, timed or not, include those on the perfect crystal, and any on an element, but not those behind its hull of competing phases."]}}